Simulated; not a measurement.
{"formula": "FrKMnCl4", "space_group": "P2_1/m", "property": "altermagnetism and spin splitting", "method": {"name": "r²SCAN+U+rVV10 (U = 1.7 eV on Mn)", "program": "dft", "known_error": "Its classing of a given order agreed with a second analysis for all 137 antiferromagnets in our tests, so it is as sure as the calculated order and structure."}, "notes": ["These values belong to the calculated collinear order, which may well not be the real one, and another order would have others.", "In the calculated order, spins are opposed in all of the Mn–Mn pairs at 5.89 Å and in none at 6.43 Å. The real crystal's pattern can be another.", "The values leave out spin–orbit coupling.", "The remaining notes are on the crystal's structure and ground state.", "Nearly all the compounds of Fr from which the hull is built are copies of like elements' compounds, so a missing competing phase is likelier than usual.", "In our tests on five chlorides and bromides, the gap in r²SCAN with a U was up to 1.5 eV too narrow.", "r²SCAN+U+rVV10 can choose the wrong magnetic order, or give one to a crystal that really has none."], "caution": "The crystal's structure or ground state is in some doubt; see the notes after the results.", "structure": {"cell": {"a": 6.426, "b": 7.241, "c": 10.213, "beta": 113.92}, "sites": [["Fr", "2e", 0.1586, 0.25, 0.4066], ["K", "2e", 0.3113, 0.25, 0.9732], ["Mn", "2e", 0.6709, 0.25, 0.7897], ["Cl", "2e", 0.8897, 0.25, 0.6555], ["Cl", "2e", 0.8786, 0.25, 0.0406], ["Cl", "4f", 0.5652, 0.489, 0.2561]], "relaxed_in": "r²SCAN+U+rVV10 (U = 1.7 eV on Mn)", "starting_structure": "a guess, made by putting other elements into another crystal's structure, with its cell estimated from like compounds, by learned potentials and a fit to DFT's volumes"}, "values": {"is_altermagnet": false, "largest_spin_moment_within_a_sphere_μB": 4.27}, "ground_state": {"method": "r²SCAN+U+rVV10", "program": "dft", "energy_above_hull_meV_per_atom": 52, "magnetic_order": "antiferromagnetic"}, "notes_on_the_results": {"notes": ["It isn't an altermagnet, since an inversion takes one spin's atoms to the other's, which makes the two spins' bands the same at every k-point. None of the orders that were searched is one.", "The remaining notes are on the crystal's structure and ground state.", "The crystal's relaxation moved far from the starting structure."]}}